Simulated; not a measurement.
{"formula": "Y2PdZn16", "space_group": "R3m", "property": "relaxed structure and formation energy", "method": {"name": "r²SCAN", "program": "dft", "known_error": "On alloys and other crystals with few anions or none in our tests, it missed measured formation enthalpies by 0.05 eV per atom and volumes by 1.5% on average. Its competing phases and elements may have used any of our builds. Put on one zero, their energies agreed within 0.13 meV per atom in nine of ten, but about one magnetic run in fifty ended in another state."}, "notes": ["A learned potential took the relaxation's first steps, and DFT finished it. No distortion of lower symmetry was looked for, except any that an order of spins or orbitals brings, so the crystal may be unstable against one.", "The hull is built from a list of measured and predicted phases of these elements, in the same method. Most of those were relaxed by a learned potential and then loosely by DFT, which in a few left the potential's cell as it was.", "In our tests the cohesive energies of 22 transition metals missed by 0.4 eV per atom on average, and a compound carries its elements' errors in proportion.", "The states at the Fermi level are averaged over about 0.1 eV.", "A label such as Y1 counts that element's sites, in the structure's order.", "The formation energy is relative to hcp Y (ferromagnetic in r²SCAN, unlike the real metal; the moments lower that metal by about 40 meV per Y atom), fcc Pd (ferromagnetic in r²SCAN, unlike the real metal; the moments lower that metal by about 10 meV per Pd atom) and hcp Zn.", "Our list of phases has no other structure of this formula, so none was compared."], "values": {"formation_energy_eV_per_atom": -0.332, "energy_above_hull_meV_per_atom": 0, "cohesive_energy_eV_per_atom": 2.22, "band_gap_eV": 0.0, "states_at_fermi_level_per_eV_per_atom": 0.33, "unenhanced_sommerfeld_coefficient_mJ_per_K2_per_mol_of_atoms": 0.78, "density_g_per_cm3": 7.52, "volume_Å3_per_atom": 15.47, "magnetic_order": "none", "dimensions_of_bonding": 3, "is_polar": true, "nearest_neighbours_Å": {"Zn–Zn": 2.53, "Pd–Zn": 2.61, "Y–Zn": 3.05, "Y–Pd": 3.08}, "neighbours": {"Y1": "19 Zn at 3.05 to 3.41 Å", "Y2": "1 Pd at 3.08 Å and 18 Zn at 3.15 to 3.42 Å", "Pd": "13 Zn at 2.61 to 2.88 Å and 1 Y at 3.08 Å", "Zn1": "1 Pd at 2.61 Å, 12 Zn (3 at 2.70, 3 at 2.81 and 6 at 2.92 Å) and 1 Y at 3.05 Å", "Zn2": "8 Zn at 2.53 to 2.72 Å, 1 Pd at 2.81 Å and 3 Y (1 at 3.17, 1 at 3.28 and 1 at 3.42 Å) [distorted icosahedron]", "Zn3": "9 Zn at 2.54 to 2.70 Å, 1 Pd at 2.69 Å and 2 Y at 3.34 and 3.41 Å [icosahedron]", "Zn4": "9 Zn at 2.53 to 2.81 Å and 3 Y (1 at 3.16, 1 at 3.33 and 1 at 3.37 Å) [distorted icosahedron]", "Zn5": "9 Zn at 2.54 to 2.92 Å, 1 Pd at 2.88 Å and 2 Y at 3.15 Å [distorted icosahedron]"}, "lowest_mixture_of_other_formulas": [{"formula": "Y2Zn17", "space_group": "R-3m", "share_of_atoms": 0.826, "formation_energy_eV_per_atom": -0.283, "structure_is_from": "the Materials Project"}, {"formula": "YPd2Zn3", "space_group": "P6/mmm", "share_of_atoms": 0.11, "formation_energy_eV_per_atom": -0.668, "structure_is_by_analogy": true}, {"formula": "PdZn3", "space_group": "I4/mmm", "share_of_atoms": 0.064, "formation_energy_eV_per_atom": -0.376, "structure_is_from": "the Materials Project"}], "energy_above_that_mixture_meV_per_atom": 0}, "structure": {"cell": {"a": 8.855, "c": 12.984}, "sites": [["Y", "3a", 0, 0, 0], ["Y", "3a", 0, 0, 0.3271], ["Pd", "3a", 0, 0, 0.5642], ["Zn", "3a", 0, 0, 0.7654], ["Zn", "9b", 0.1641, 0.8359, 0.1482], ["Zn", "9b", 0.1653, 0.8347, 0.4947], ["Zn", "9b", 0.1714, 0.8286, 0.8427], ["Zn", "18c", 0.0412, 0.3742, 0.3276]], "relaxed_in": "r²SCAN", "before_relaxation": {"source": "a calculated one from the Alexandria database", "space_group": "R3m", "cell": {"a": 8.977, "c": 13.148}, "sites": [["Y", "3a", 0, 0, 0], ["Y", "3a", 0, 0, 0.3276], ["Pd", "3a", 0, 0, 0.5635], ["Zn", "3a", 0, 0, 0.7654], ["Zn", "9b", 0.1638, 0.8362, 0.1468], ["Zn", "9b", 0.165, 0.835, 0.4947], ["Zn", "9b", 0.1725, 0.8275, 0.8439], ["Zn", "18c", 0.0403, 0.3733, 0.3275]]}}, "notes_on_the_results": {"notes": ["The relaxed crystal is itself among the listed phases, one from Alexandria.", "No lower state came from starting with parallel or opposed spins."]}, "run_times": {"relaxation_and_ground_state": ["The learned potential PET-MAD, first guess at the structure, which DFT may not use (19 atoms): 12 s on 4 vCPUs (AMD EPYC).", "r²SCAN single point, 3 runs (19 atoms): from 18 s (112 k-points, light settings) to 25 s (32 k-points, spin-polarised) on 4 vCPUs (AMD EPYC), summing to 64 s.", "r²SCAN single point, 9 runs: from 14 s (19 atoms, 112 k-points, spin-polarised, light settings) to 48 s (38 atoms, 64 k-points, spin-polarised, light settings) on 16 vCPUs (AMD EPYC), summing to 3.9 min.", "r²SCAN relaxation (19 atoms, 175 k-points, 6 steps): 21 s on 16 vCPUs (AMD EPYC).", "r²SCAN single point with band energies (19 atoms, 175 k-points, bands at 98 k-points): 29 s on 16 vCPUs (AMD EPYC).", "Together these used 81 vCPU-minutes."]}}